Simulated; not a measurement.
{"molecule": "Te(NHMe)(NEtMe)", "what": "The cross section and rate for the ionisation of (ethylmethylamido)(methylamido)tellurium by electrons, with its polarisability, in the gas", "formula": "C4H12N2Te", "ligands": {"NHMe": "methylamido", "NEtMe": "ethylmethylamido"}, "about": "Each species is calculated as one molecule in vacuum, in its lowest form found. Molecules are chosen to fill series, and some have never been made.", "series": ["The ions of M(NHMe)(NEtMe), in the gas", "The ions of Te(NEtMe)X, in the gas", "The ions of Te(NHMe)X, in the gas", "The ions of Te(NHMe)₂₋ₙ(NEtMe)ₙ, in the gas"], "method": {"structure": "The lowest form found of the neutral, a singlet, from starts that the learned potential OrbMol-v2 proposed. It was relaxed in ωB97X-D3(BJ), in PySCF.", "cross_section": "The binary-encounter-Bethe (BEB) model of Kim and Rudd (Phys. Rev. A 50, 3954), a formula with no fitted constant, on the binding and kinetic energies of Hartree–Fock orbitals from PySCF 2.15.1. Those are in def2-TZVP. The level with the largest share (89%) of the orbital that ωB97X-D3(BJ)'s ion lacks is moved to ωB97M-V's vertical ionisation energy, as is any that lies above that, and the others keep Hartree–Fock's energies, which are often too deep. The rates depend strongly on those levels, so they're rougher than the peak. It's the total over all the ions that a collision gives, but leaves out excitation followed by autoionisation. Orbitals of like energies are listed together. Atoms beyond Ne have that basis uncontracted, and SBKJC core potentials, after Huo and Kim (Chem. Phys. Lett. 319, 576). Ionisation from those cores is left out.", "on_G₀W₀'s_levels": "The same sum, on ωB97X-D3(BJ)'s orbitals in that basis, with their binding energies from PySCF's G₀W₀ (density-fitted, by analytic continuation), and with no level moved. Each estimates a band of the photoelectron spectrum, without spin–orbit coupling, though beyond about 20 eV a real band often breaks up into satellites. Levels that DFT puts deeper than 40 eV only keep DFT's energies, and are marked so. A level's make-up is Löwdin's, in the free atoms' orbitals.", "dipole_and_polarisability": "ωB97M-V without its VV10 term, in PySCF, with all electrons in x2c-TZVPPall and diffuse functions. The polarisability is the electronic part alone, from the dipole in small static fields."}, "checks_against_measurements": ["On 13 measured peak cross sections of main-group molecules (etchants, CO2 and halides of Si, Ga, Ge and Sn), BEB on Hartree–Fock's levels is off by a mean of 1.54 Å² (20.6%), and it misses the limits that were set beforehand (20% in values, 50% in their differences, and 85% of those with the right sign). Its mean signed error is -9.8%, and its largest is 3.71 Å². Its differences between related molecules are 38% off, and 10 of the 11 that are clearly not zero have the right sign. On those 13, BEB on G₀W₀'s levels is off by 22.7%, and misses the limits too. On 7 more (alcohols, oxides of nitrogen and C2H2), which are too few to judge, the two are off by 12.5% and 20.6%, or 16.1% and 19.5% with a rough value for SiMe4.", "The rates, and the cross sections away from the peak, aren't checked.", "On 240 measured photoelectron bands up to 20 eV, of 50 small closed-shell molecules with no metal (matched in order), G₀W₀ is off by a mean of 0.24 eV (1.6%) and at most 1.0 eV, which passes the limit of 3% that was set beforehand. On 58 measured first bands of closed shells, many with heavy atoms, G₀W₀ is off by a mean of 0.15 eV (1.3%) and at most 0.5 eV, which passes the limit of 3% that was set beforehand. Radicals' aren't checked.", "On 16 measured polarisabilities (of hydrides, halides, three metallocenes and OsO4), ωB97M-V is off by a mean of 0.31 Å³ (3.6%), which passes the limit of 6% that was set beforehand, as do its trends. It had no case like this one, so this counts as unchecked."], "vertical_ionisation_energy_eV": {"ωB97M-V": 7.93, "PBE0-D3(BJ)": 7.73, "r²SCAN-D4": 7.55, "B2GP-PLYP-D3(BJ)": 7.85, "CCSD(T)": 7.93}, "Hartree–Fock_orbitals_[binding_eV,kinetic_eV,electrons]": [[8.1, 14.7, 2, "moved to the ionisation energy"], [9.4, 44.1, 2], [10.7, 41.6, 2], [11.5, 27.1, 2], [13.2, 31.1, 2], [13.5, 33.4, 2], [14.0, 30.9, 2], [14.8, 29.2, 4], [15.4, 32.8, 2], [15.8, 27.6, 2], [16.2, 29.7, 2], [16.8, 29.7, 2], [17.2, 28.6, 2], [17.8, 28.7, 2], [20.4, 28.9, 2], [22.5, 30.9, 2], [24.4, 37.0, 2], [24.9, 33.8, 2], [27.4, 36.9, 2], [31.7, 46.7, 2], [32.7, 44.4, 2], [305.9, 436.0, 8], [423.2, 601.9, 4]], "BEB_cross_section_Å²": {"8 eV": 0.0241, "10 eV": 0.811, "12 eV": 1.88, "15 eV": 3.84, "20 eV": 8.09, "30 eV": 14.3, "50 eV": 19.3, "70 eV": 20.2, "100 eV": 19.5, "200 eV": 15.2, "500 eV": 8.82, "1000 eV": 5.32}, "its_peak": {"eV": 70, "Å²": 20.2}, "BEB_rate_coefficient_for_Maxwellian_electrons_m³_per_s": {"kT = 2 eV": {"value": 1e-15, "with_the_methods'_highest_and_lowest_ionisation_energies": [1e-15, 1.2e-15]}, "kT = 3 eV": {"value": 6.1e-15, "with_the_methods'_highest_and_lowest_ionisation_energies": [6.1e-15, 6.9e-15]}, "kT = 5 eV": {"value": 3.2e-14, "with_the_methods'_highest_and_lowest_ionisation_energies": [3.2e-14, 3.5e-14]}, "kT = 10 eV": {"value": 1.5e-13, "with_the_methods'_highest_and_lowest_ionisation_energies": [1.5e-13, 1.6e-13]}}, "on_G₀W₀'s_levels": {"G₀W₀_levels_[binding_eV,kinetic_eV,electrons,make-up]": [[7.9, 16.2, 2, "92% Te 5p"], [8.3, 44.7, 2, "75% N 2p"], [9.5, 43.0, 2, "69% N 2p"], [11.0, 28.2, 2, "38% Te 5p, 27% N 2p"], [12.5, 32.6, 4, "42% C 2p, 36% H 1s"], [13.1, 31.5, 2, "58% C 2p, 31% H 1s"], [13.9, 30.1, 4, "57% C 2p, 32% H 1s"], [14.3, 33.0, 2, "44% C 2p, 27% N 2p"], [14.8, 29.0, 4, "54% C 2p, 24% H 1s"], [15.7, 30.0, 4, "47% C 2p, 22% N 2p"], [16.3, 28.9, 2, "38% C 2p, 31% N 2p"], [18.4, 32.8, 2, "25% H 1s, 24% C 2p"], [20.2, 31.3, 2, "22% H 1s, 21% N 2p"], [21.6, 38.0, 2, "35% C 2s, 31% H 1s"], [22.0, 32.0, 2, "31% C 2s, 24% H 1s"], [23.9, 37.8, 2, "53% C 2s, 26% H 1s"], [27.0, 47.3, 2, "49% N 2s"], [27.6, 44.4, 2, "44% N 2s, 24% C 2s"], [279.9, 435.5, 8, "99% C 1s", "DFT's"], [392.0, 601.4, 4, "100% N 1s", "DFT's"]], "BEB_cross_section_Å²": {"8 eV": 0.0451, "10 eV": 1.08, "12 eV": 2.39, "15 eV": 4.88, "20 eV": 9.92, "30 eV": 16.9, "50 eV": 22.1, "70 eV": 22.9, "100 eV": 21.9, "200 eV": 16.9, "500 eV": 9.74, "1000 eV": 5.86}, "its_peak": {"eV": 68, "Å²": 22.9}, "BEB_rate_coefficient_for_Maxwellian_electrons_m³_per_s": {"kT = 2 eV": 1.3e-15, "kT = 3 eV": 7.7e-15, "kT = 5 eV": 4e-14, "kT = 10 eV": 1.8e-13}, "agreement": "Its first level, at 7.87 eV, is 1% below ωB97M-V's vertical ionisation energy without its spin–orbit shift. Its peak is 13% above that on Hartree–Fock's levels, and its rate at kT = 3 eV is 26% above theirs."}, "in_ωB97M-V": {"dipole_moment_D": 1.67, "mean_polarisability_Å³": 16.1}, "atoms_in_ωB97X-D3(BJ)_Å": "Te 0.000 0.000 0.000; C -1.786 1.410 -1.950; N -0.427 0.944 -1.709; H -2.498 0.599 -2.192; H -2.155 1.923 -1.048; H -1.799 2.136 -2.781; H -0.021 0.495 -2.518; C -1.303 -2.643 -2.271; C -0.816 -2.754 -0.826; N -1.151 -1.621 0.029; C -2.563 -1.487 0.347; H -0.852 -1.771 -2.769; H -2.398 -2.536 -2.324; H -1.028 -3.543 -2.845; H -1.239 -3.666 -0.363; H 0.279 -2.873 -0.814; H -3.198 -1.250 -0.528; H -2.702 -0.686 1.088; H -2.937 -2.429 0.787", "run_times": ["ωB97X-D3(BJ) relaxations of a neutral species, with its vibrations, and its single points in four functionals and with spin–orbit coupling, and its ions at that structure, its Hartree–Fock orbitals and its dipole in small fields, in PySCF (19 atoms): 1,309 s on 8 vCPUs (AMD EPYC).", "ωB97X-D3(BJ) single points of a neutral and its cation, with the neutral's Hartree–Fock orbitals and G0W0 levels, in PySCF (19 atoms): 113 s on 8 vCPUs (Intel Xeon)."]}